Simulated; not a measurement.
{"formula": "Ca5Al2Sb6", "space_group": "Pbam", "property": "point defect", "of": {"defect": "Al vacancy"}, "method": {"name": "r²SCAN+rVV10 supercell at one k-point, searched from several starting structures in PBEsol, corrected for its size, and set against HSE06's band edges", "program": "VASP 6.6.1, with our DFT code for the band edges and the permittivity, and pydefect 0.10.1 for the correction"}, "caution": "Some of these results are doubtful; see the notes after them.", "values": {"host_band_gap_eV": 0.63, "stable_charges": null, "transition_levels": [{"charges": "+1/0", "above_valence_band_eV": 0.56, "below_conduction_band_eV": 0.07, "kind": "electron localised at the defect"}, {"charges": "0/-1", "above_valence_band_eV": null, "below_conduction_band_eV": null}], "formation_energy_with_fermi_level_at_valence_band_top_eV": {"+1": 0.51, "0": 1.07, "-1": 1.69}, "formation_energy_with_fermi_level_in_mid_gap_eV": 0.82, "growth_for_these_energies": {"favours_the_defect": "most", "chemical_potentials_from_elements_at_0_K_eV": {"Al": -0.68}, "in_equilibrium_with": ["solid Ca₁₄AlSb₁₁ from the Materials Project", "solid Ca₂Sb₃ (structure by analogy)"]}, "opposite_growth": {"chemical_potentials_from_elements_at_0_K_eV": {"Al": -0.09}, "in_equilibrium_with": ["solid AlSb from the Materials Project", "solid Ca₃AlSb₃ from the Materials Project"], "adds_to_formation_energy_eV": 0.59}, "unpaired_electrons": {"+1": 0, "0": 1, "-1": 0}}, "structure": {"cell": {"a": 12.033, "b": 14.018, "c": 4.456}, "sites": [["Ca", "2a", 0, 0, 0], ["Ca", "4g", 0.0922, 0.2477, 0], ["Ca", "4g", 0.1742, 0.513, 0], ["Al", "4h", 0.169, 0.7117, 0.5], ["Sb", "4g", 0.1612, 0.8212, 0], ["Sb", "4h", 0.0241, 0.4002, 0.5], ["Sb", "4h", 0.1562, 0.0939, 0.5]], "relaxed_in": "r²SCAN+rVV10", "starting_structure": "a calculated one from the Materials Project"}, "ground_state": {"method": "r²SCAN+rVV10", "program": "our DFT code", "energy_above_hull_meV_per_atom": 0, "magnetic_order": "none"}, "notes_on_the_results": {"notes": ["Charges from +3 to −1 were calculated, in a supercell of 78 atoms whose images lie 12.0 Å apart. There, at one mean-value k-point, away from Γ, VASP relaxed 18 defect structures with PBEsol, and then, with r²SCAN+rVV10, the best at each charge that the defect held. A relaxation stops, often at its first step in the second functional, once it is predicted to gain under 4 meV more in the first or 8 meV in the second, and that gain is counted. One that runs out of steps may have up to 50 meV left. The size correction (after Kumagai and Oba) uses a static permittivity of 15.3 to 18.9 by axis, from our DFT code's perturbation theory with r²SCAN. That functional gives this crystal a direct gap of only 0.39 eV, so the permittivity is a rough one, from a coarse k-mesh that avoids the points of high symmetry.", "Aligned by the mean electrostatic potential, HSE06's valence-band top lies 0.15 eV below r²SCAN+rVV10's, and its conduction-band bottom 0.12 eV above r²SCAN+rVV10's, whose gap is 0.36 eV with the supercell's settings. These values leave out spin–orbit coupling, which narrows the ground state's gap by 0.06 eV. Unless it is said below, a deep level stays put while those edges move, so its depth changes by that edge's shift.", "At the level (+1/0) the electron is localised on a bonded pair of Sb that were 2.89 Å apart. Its energy is taken from the orbital that it fills, in the distorted cell with that orbital empty, since r²SCAN would spread it out, and moves with the conduction-band bottom from r²SCAN to HSE06.", "At a charge of +1, one Sb atom nearby moves 2.5 Å, into the empty site, and then has 3 Sb at 2.90 Å. At a charge of −1, one Sb atom nearby moves 1.8 Å towards the site, and then has 2 Sb at 2.96 Å and 4 Ca at 3.18 to 3.39 Å. At a charge of 0 the defect has the localised electron. It is shared by two Sb that were already bonded, and hold 31% and 29% of its orbital. Their bond lengthens from 2.89 to 3.30 Å. The first Sb's 4 bonds to Ca, of 3.56 to 3.68 Å, shorten by between 0.10 and 0.20 Å.", "These further numbers aren't settled. The distortion that traps the electron costs 0.49 eV, so that its light would peak at 0.07 eV.", "A separate search, for the crystal's doping limits, found this defect lower, with a formation energy at the valence-band top of 2.76 eV at a charge of −3. So which charges are stable isn't settled, nor is any level or energy that this undercuts.", "These numbers aren't settled, and are only for information. The charges that came out stable are +1, 0 and −1. Counted from the valence-band top, the runs put the level (0/−1) at 0.62 eV.", "With the Fermi level at the valence-band top, the formation energy is 2.31 eV at a charge of +3 and 2.16 eV at +2. By these runs those charges are never stable, and in a larger cell the defect may not keep them.", "The charge 0 is stable by only 0.03 eV, which is within this method's error, so it may not be stable at all. At a charge of +1 it has in effect become Sb on Al's site beside a vacancy of Sb. No barrier to that change was calculated, so a plain vacancy may persist, with other levels. Only the nearest neighbours are listed, so longer bonds may be left out.", "The remaining notes are on the crystal's structure and ground state.", "The ground state's band edges weren't searched for again with spin–orbit coupling, so its gap with that may be too wide.", "In r²SCAN+rVV10, a gap as narrow as this crystal's is often half the real one, or less."], "on_the_method": {"known_error": "This sort of defect wasn't checked systematically, but donors' levels deeper than 0.1 eV were 0.4 eV from measured ones on average, and anion vacancies' 0.6 eV; formation energies were 0.5 eV off for Schottky and Frenkel pairs, nearly all in halides, and a like calculation of neutral oxygen vacancies was 0.8 eV off."}}, "run_times": {"this_property": ["Our DFT code, r²SCAN single point, 2 runs (26 atoms): 22 s (12 k-points) and 56 s (81 k-points) on 4 vCPUs (Intel Xeon).", "Our DFT code, r²SCAN single point with band energies (26 atoms, 40 k-points, bands at 71 k-points): 4 s on one H100 GPU.", "Our DFT code, r²SCAN single point with band energies, 2 runs (26 atoms, 40 k-points): 28 s (bands at 12 k-points) and 73 s (bands at 7 k-points) on 4 vCPUs.", "Our DFT code, HSE06 single point with band energies (26 atoms, 12 k-points, bands at 2 k-points): 4.8 min on 32 vCPUs (Intel Xeon).", "Our DFT code, r²SCAN single point with band energies (26 atoms, 32 k-points, bands at 4 k-points): 11 s on 16 vCPUs (Intel Xeon).", "Our DFT code, r²SCAN DFPT permittivity and Born charges with their ground state (26 atoms, 12 k-points): 5.2 min on 16 vCPUs (AMD EPYC).", "Our DFT code, r²SCAN DFPT Γ-point phonons with their ground state (26 atoms, 12 k-points): 36 min on 16 vCPUs (Intel Xeon).", "pydefect, finite-size charge corrections, 25 runs: 2 to 5 s each on 4 vCPUs, summing to 67 s.", "Its runs, timed or not, include those on the perfect crystal, and any on an element, but not those behind its hull of competing phases."]}}